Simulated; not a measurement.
{"formula": "CuInS2", "space_group": "R3m", "property": "electric field gradients and quadrupole couplings", "method": {"name": "r²SCAN", "program": "dft", "known_error": "In our tests on 74 crystals, 83 quadrupole couplings of various elements lay typically 10% from the measured ones, and within 25% four times in five, though small ones can be far off."}, "notes": ["The gradients are for atoms at rest. Vzz is the tensor's principal value of largest size. A coupling is the size of eQVzz/h, for the isotope's tabulated quadrupole moment Q (Stone, IAEA, INDC(NDS)-0833, 2021). A site's number counts its element's sites in the structure's order.", "Spin–orbit coupling is left out, which can move the gradients at and beside In. In our tests it moved some heavy elements' by next to nothing, and Bi's in Bi₂Se₃ by over half.", "The remaining notes are on the crystal's structure and ground state.", "r²SCAN puts Cu's and Ag's filled d levels too high, so such a compound's gap is typically 0.6 to 1.1 eV too narrow, and can close."], "caution": "Some of these results are doubtful; see the notes after them.", "structure": {"cell": {"a": 3.919, "c": 19.175}, "sites": [["Cu", "3a", 0, 0, 0], ["In", "3a", 0, 0, 0.4809], ["S", "3a", 0, 0, 0.3557], ["S", "3a", 0, 0, 0.8745]], "relaxed_in": "r²SCAN", "starting_structure": "a calculated one from the Alexandria database"}, "values": {"sites": {"Cu": {"Vzz_1e21_V_per_m2": 7.3, "asymmetry": 0.0, "Vzz_axis": "along c (towards a neighbouring S)", "isotope": "63Cu", "quadrupole_coupling_size_MHz": 38.9, "highest_NQR_line_MHz": 19.4}, "In": {"Vzz_1e21_V_per_m2": -11.6, "asymmetry": 0.0, "isotope": "115In", "quadrupole_coupling_size_MHz": 217, "highest_NQR_line_MHz": 36.2}, "S1": {"Vzz_1e21_V_per_m2": 9.3, "asymmetry": 0.0, "isotope": "33S", "quadrupole_coupling_size_MHz": 15.6, "highest_NQR_line_MHz": 7.8}, "S2": {"Vzz_1e21_V_per_m2": -2.68, "asymmetry": 0.0, "isotope": "33S", "quadrupole_coupling_size_MHz": 4.5, "highest_NQR_line_MHz": 2.25}}}, "ground_state": {"method": "r²SCAN", "program": "dft", "energy_above_hull_meV_per_atom": 73, "magnetic_order": "none"}, "notes_on_the_results": {"notes": ["By Löwdin's projections, Cu's d orbitals hold 9.79 electrons, and dxy + dx²−y² − (dxz + dyz)/2 − dz² is +0.03, with z along the axis of Vzz. These counts move charge from anions to cations, so they compare only between sites with like neighbours, and to about 0.03 electron. A positive imbalance makes Vzz more positive, but uneven p orbitals, which aren't counted, often outweigh it.", "At In, S1 and S2, a coarser mesh of k-points may change the gradient by up to a quarter, or by 0.04 × 10²¹ V/m² where it is small.", "The remaining notes are on the crystal's structure and ground state.", "The crystal lies 73 meV per atom above another structure of this formula, a measured one (COD 9009929) in space group I-42d."]}, "run_times": {"this_property": ["r²SCAN single point with electric field gradients, 2 runs (4 atoms): 12 s (5,324 k-points) and 25 s (13,500 k-points) on 16 vCPUs (AMD EPYC).", "r²SCAN single point (4 atoms, 2,916 k-points): 30 s on 4 vCPUs (AMD EPYC).", "Together these used 12 vCPU-minutes."]}}